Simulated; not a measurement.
{"material": "amorphous Ti₄₇Zn₃₄Nb₁₉ oxide", "family": "optical oxide films and glasses", "design": {"base": "Ti", "second": "Zn", "second_percent": 34, "third": "Nb", "third_percent": 19, "fourth": null, "fourth_percent": 0}, "nominal_atomic_percent": {"Nb": 6.9, "O": 63.7, "Ti": 17.06, "Zn": 12.34}, "method": "One cell of this glass, which learned potentials quenched from the melt and DFT then relaxed. One cell's values scatter about the glass's. Springs kept the hot anions from pairing. So fast a quench leaves more disorder than a real glass has, and the composition may really crystallise or unmix. VASP then calculated the cells in r²SCAN+rVV10 at one k-point, without spin. A learned potential proposes how the ions follow a strain or a field, and directions in which it slides are pinned. That can leave one cell's modulus a fifth too high. The moduli are Voigt's averages, an upper bound. Neighbours are counted within 1.32 times the cation's usual distance to its three nearest anions, and their means are over the cations. The mean bond length averages each kind of bond's median. The formation energy is from the elements' crystals and molecules, with no correction. The electrons' responses are plain r²SCAN's. The spectrum is of independent electrons on a finer mesh, with the empty bands raised by HSE06's shift. Tauc's line is fitted where α is 30,000 to 200,000 per cm, and no gap is given where it ends well below the cells' lowest transitions. The index is at 633 nm, from ε∞ in a finite field, with that spectrum's dispersion.", "check_against_measurements": {"summary": "Against measurements on dense films and bulk glasses of oxides and oxynitrides, this method's mean error, and its root-mean-square error in a change, were: density 1% low and 5% (45 cases); Young's modulus 18% low and 21% (29 cases); index 1% high and 3% (34 cases); dielectric constant κ 3% low and 37% (76 cases); Tauc gap 13% low and 23% (31 cases, and 1 with no value). Over amorphous materials of all sorts, they were 1% high and 2% for 50 bond lengths, and 1% high and 13% for 53 coordination numbers. No formation energy or thermal conductivity was compared.", "properties": {"density": {"bar": "met", "least_change_taken_as_resolved": "12%"}, "Young's modulus": {"bar": "missed, with an error in a change of 21% (23% among films), against a bar of 11% and 64% for predicting no change", "least_change_taken_as_resolved": "26%"}, "refractive index": {"bar": "missed, with an error in a change of 4.1% among films, against a bar of 3.5% and 19% for predicting no change", "least_change_taken_as_resolved": "7%"}, "dielectric constant κ": {"bar": "missed, with an error in a change of 37% (45% among films), against a bar of 15% and 90% for predicting no change", "least_change_taken_as_resolved": "57%"}, "Tauc gap": {"bar": "missed, with an error in a change of 23%, against a bar of 9% and 39% for predicting no change", "least_change_taken_as_resolved": "26%"}, "mean bond length": {"bar": "missed, with an error in a change of 2.7% among films, against a bar of 2% and 22% for predicting no change", "least_change_taken_as_resolved": "4%"}, "mean coordination number": {"bar": "missed, with an error in a change of 13% (15% among films), against a bar of 10% and 69% for predicting no change", "least_change_taken_as_resolved": "17%"}}}, "atoms_in_the_cell": {"Nb": 6, "O": 61, "Ti": 17, "Zn": 12}, "density_g_per_cm3": 4.797, "youngs_modulus_gpa": 111.619, "mean_coordination": 5.286, "mean_bond_length_angstrom": 1.964, "formation_energy_ev_per_atom": -2.783, "static_dielectric_constant": 29.635, "refractive_index": 2.346, "tauc_gap_ev": 3.965, "bulk_modulus_gpa": 102.471, "shear_modulus_gpa": 42.33, "electronic_dielectric_constant": 5.2, "hse06_gap_between_levels_at_gamma_ev": 4.076, "failures": [], "structure_from_the_learned_potential": {"cubic_cell_side_angstrom": 10.278, "positions_angstrom": {"Nb": [[3.308, 6.774, 2.846], [5.171, 3.757, 3.285], [7.11, 4.818, 1.027], [2.335, 6.948, 10.029], [5.688, 7.717, 8.7], [0.998, 5.157, 7.096]], "O": [[0.458, 8.787, 3.848], [6.115, 4.168, 4.957], [5.17, 4.021, 1.43], [3.171, 0.954, 0.154], [8.489, 9.67, 0.734], [6.445, 10.255, 2.559], [6.408, 4.39, 9.575], [4.249, 2.036, 5.973], [2.385, 0.894, 7.869], [6.741, 0.476, 5.858], [1.661, 1.331, 4.667], [8.712, 2.988, 9.354], [8.063, 2.448, 4.598], [7.824, 6.103, 6.214], [7.094, 8.492, 7.498], [3.162, 5.724, 1.295], [7.243, 3.744, 2.653], [3.364, 3.055, 3.497], [5.682, 1.932, 3.84], [4.536, 9.054, 7.869], [2.526, 8.122, 1.468], [0.187, 3.608, 3.286], [0.829, 3.424, 8.193], [7.692, 2.644, 7.065], [9.911, 4.019, 5.891], [9.669, 8.55, 8.333], [4.436, 5.515, 3.64], [10.017, 7.703, 1.369], [5.754, 8.964, 0.064], [6.671, 6.519, 1.419], [9.787, 0.562, 6.719], [7.822, 0.563, 8.55], [2.122, 6.207, 8.157], [1.473, 9.016, 6.503], [3.381, 0.221, 2.749], [7.505, 6.914, 9.152], [4.104, 9.98, 5.367], [1.5, 6.113, 3.438], [8.78, 5.823, 3.786], [8.894, 0.358, 3.552], [1.007, 3.048, 0.416], [0.964, 5.793, 0.091], [8.791, 8.468, 5.799], [3.031, 7.547, 4.764], [4.276, 6.686, 9.661], [9.631, 5.538, 8.331], [5.087, 6.622, 7.242], [2.387, 4.447, 5.992], [0.247, 6.607, 6.141], [3.306, 3.426, 9.052], [9.02, 4.938, 0.923], [0.221, 0.839, 9.346], [8.768, 1.919, 1.56], [5.6, 3.619, 7.355], [6.687, 1.772, 0.137], [4.839, 8.045, 2.601], [0.748, 0.244, 1.795], [5.238, 1.332, 8.305], [1.834, 8.75, 9.425], [7.982, 8.231, 2.954], [6.178, 7.881, 4.88]], "Ti": [[7.873, 7.359, 4.654], [9.578, 9.173, 2.356], [3.344, 1.248, 4.321], [2.038, 2.17, 9.391], [8.672, 1.038, 10.133], [2.421, 9.997, 1.354], [9.015, 4.056, 4.319], [8.018, 10.009, 6.929], [1.272, 7.842, 5.164], [6.348, 2.45, 5.787], [6.718, 2.678, 8.724], [4.074, 0.484, 7.189], [10.033, 4.236, 9.744], [0.857, 9.744, 8.143], [8.648, 7.104, 7.489], [6.347, 8.52, 1.823], [7.603, 1.522, 2.955]], "Zn": [[4.486, 7.949, 5.927], [3.687, 3.568, 7.11], [0.069, 0.31, 4.884], [1.882, 4.207, 4.1], [10.19, 5.987, 2.269], [4.289, 4.692, 10.114], [5.812, 9.787, 4.363], [9.636, 2.46, 7.147], [5.175, 0.587, 10.177], [6.161, 5.268, 6.557], [0.378, 2.153, 2.064], [8.93, 7.945, 10.093]]}}, "structure_relaxed_by_dft": {"cubic_cell_side_angstrom": 10.273, "positions_angstrom": {"Nb": [[3.312, 6.784, 2.839], [5.175, 3.758, 3.287], [7.106, 4.807, 1.012], [2.331, 6.937, 10.02], [5.683, 7.72, 8.701], [0.985, 5.159, 7.085]], "O": [[0.458, 8.789, 3.843], [6.139, 4.164, 4.956], [5.175, 4.007, 1.426], [3.159, 0.957, 0.171], [8.499, 9.663, 0.728], [6.439, 10.254, 2.531], [6.377, 4.402, 9.562], [4.247, 2.041, 5.976], [2.38, 0.889, 7.87], [6.724, 0.468, 5.858], [1.642, 1.343, 4.673], [8.695, 2.997, 9.363], [8.064, 2.44, 4.588], [7.823, 6.114, 6.211], [7.094, 8.493, 7.511], [3.14, 5.72, 1.287], [7.24, 3.754, 2.656], [3.366, 3.056, 3.502], [5.681, 1.923, 3.849], [4.539, 9.044, 7.854], [2.524, 8.124, 1.466], [0.183, 3.624, 3.282], [0.831, 3.41, 8.191], [7.698, 2.618, 7.064], [9.886, 4.021, 5.891], [9.681, 8.522, 8.319], [4.442, 5.514, 3.63], [10.025, 7.693, 1.378], [5.742, 8.966, 0.057], [6.668, 6.512, 1.409], [9.785, 0.548, 6.715], [7.818, 0.555, 8.563], [2.114, 6.198, 8.153], [1.485, 8.998, 6.5], [3.389, 0.22, 2.778], [7.508, 6.895, 9.155], [4.09, 9.981, 5.371], [1.51, 6.12, 3.444], [8.776, 5.83, 3.785], [8.87, 0.345, 3.55], [1.005, 3.044, 0.424], [0.945, 5.78, 0.091], [8.784, 8.476, 5.794], [3.045, 7.559, 4.743], [4.263, 6.695, 9.664], [9.625, 5.53, 8.319], [5.08, 6.601, 7.254], [2.376, 4.435, 5.99], [0.263, 6.59, 6.091], [3.302, 3.425, 9.051], [9.018, 4.923, 0.937], [0.215, 0.844, 9.333], [8.762, 1.913, 1.552], [5.606, 3.604, 7.348], [6.666, 1.806, 0.147], [4.843, 8.044, 2.591], [0.754, 0.249, 1.805], [5.237, 1.329, 8.303], [1.833, 8.739, 9.411], [7.975, 8.233, 2.948], [6.175, 7.894, 4.883]], "Ti": [[7.868, 7.365, 4.653], [9.568, 9.166, 2.345], [3.332, 1.264, 4.334], [2.029, 2.173, 9.383], [8.698, 1.043, 10.108], [2.431, 9.998, 1.381], [8.995, 4.059, 4.313], [8.013, 10.008, 6.924], [1.284, 7.835, 5.143], [6.36, 2.439, 5.786], [6.708, 2.689, 8.729], [4.075, 0.489, 7.184], [10.04, 4.239, 9.755], [0.881, 9.725, 8.13], [8.637, 7.096, 7.504], [6.357, 8.506, 1.812], [7.59, 1.515, 2.938]], "Zn": [[4.487, 7.942, 5.935], [3.688, 3.577, 7.112], [0.058, 0.302, 4.872], [1.88, 4.204, 4.096], [10.189, 5.966, 2.272], [4.278, 4.691, 10.12], [5.782, 9.795, 4.336], [9.646, 2.454, 7.136], [5.161, 0.607, 10.185], [6.171, 5.26, 6.56], [0.372, 2.158, 2.068], [8.943, 7.944, 10.082]]}}, "run_times": ["melt and quench on the learned potential PET-MAD-S 1.6, 6 runs (96 to 100 atoms): 3,799 to 6,730 s each on 4 vCPUs (AMD EPYC, Intel Xeon).", "r²SCAN+rVV10 relaxation in VASP, 6 runs (96 to 100 atoms): 653 to 6,330 s each on 16 vCPUs (AMD EPYC, Intel Xeon).", "r²SCAN response to a field in VASP, 4 runs (96 to 100 atoms): 1,853 to 3,252 s each on 16 vCPUs (AMD EPYC, Intel Xeon).", "r²SCAN+rVV10 force constants in VASP, 4 runs (96 to 100 atoms): 1,190 to 1,675 s each on 16 vCPUs (AMD EPYC, Intel Xeon).", "r²SCAN+rVV10 elastic constants in VASP, 6 runs (96 to 100 atoms): 1,774 to 3,761 s each on 16 vCPUs (AMD EPYC, Intel Xeon).", "HSE06 levels in VASP, 4 runs (96 to 100 atoms): 187 to 382 s each on 16 vCPUs (AMD EPYC, Intel Xeon).", "r²SCAN optical spectrum in VASP, 4 runs (96 to 100 atoms): 578 to 709 s each on 16 vCPUs (Intel Xeon)."]}